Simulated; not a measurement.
{"formula": "Mg6Ni5Rh", "space_group": "Cmmm", "property": "Bader charges", "method": {"name": "r²SCAN, with Bader's analysis of the density", "program": "our DFT code", "known_error": "In our tests on over 100 crystals, our DFT code's and VASP's mean charges of an element differed by 0.01 e in the median, and by about 0.3 e at most, in perchlorates, where our DFT code's match a calculation with all the electrons."}, "notes": ["Sites are numbered by element in the order of the structure's list, and are given only where an element's atoms differ by 0.05 e or more.", "A Bader charge is not an oxidation state: in a salt it's usually smaller, and in an alloy it also counts how the atoms share the space.", "Our own script averages the atoms' charges, and gives any maximum of the density on a bond between two like atoms of a non-metal or metalloid to those atoms.", "Electrons between the atoms, as in an electride, count as an atom's unless the density has a maximum there."], "caution": "The crystal's structure or ground state is in some doubt; see the notes after the results.", "structure": {"cell": {"a": 4.278, "b": 12.834, "c": 6.051}, "sites": [["Mg", "4k", 0, 0, 0.2483], ["Mg", "8n", 0, 0.3327, 0.2496], ["Ni", "2b", 0.5, 0, 0], ["Ni", "4i", 0, 0.1673, 0], ["Ni", "4j", 0, 0.1676, 0.5], ["Rh", "2c", 0.5, 0, 0.5]], "relaxed_in": "r²SCAN", "starting_structure": "a calculated one from the Alexandria database"}, "values": {"mean_charges_e": {"Mg": 1.56, "Ni": -1.46, "Rh": -2.07}, "charges_of_unlike_sites_e": {"Ni1": -1.42, "Ni2": -1.54, "Ni3": -1.4}, "mean_basin_volumes_Å3": {"Mg": 5.3, "Ni": 21.6, "Rh": 26.5}}, "ground_state": {"method": "r²SCAN", "program": "our DFT code", "energy_above_hull_meV_per_atom": 53, "magnetic_order": "ferromagnetic", "kind_of_order_is_decided_in_this_method": false}, "notes_on_the_results": {"notes": ["The remaining notes are on the crystal's structure and ground state.", "The magnetic order is undecided, since the lowest states are too close to rank with confidence. DFT often gives a metal weak moments that the real one lacks, so this one's may not be real."]}, "run_times": {"this_property": ["Our DFT code, r²SCAN single point with Bader charges (12 atoms, 540 k-points, spin-polarised): 54 s on 16 vCPUs (AMD EPYC)."]}}